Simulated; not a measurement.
{"formula": "Fe15GaGe4", "space_group": "P4/mmm", "property": "plasma frequency and Fermi velocity", "method": {"name": "r²SCAN", "program": "The DFT code and BoltzTraP2 26.3.1", "known_error": "In our tests on 28 metals, its plasma frequencies missed the measured ones by 13% in the median and were mostly too high, most of all in the magnets Fe and FeSn, at 1.7 and 2.6 times the measured."}, "notes": ["BoltzTraP2 interpolated the bands from 3672 irreducible k-points. The sums over the Fermi surface are at 300 K, without spin–orbit coupling. The plasma frequency is Drude's, unscreened. All electrons are taken to have one mean free path λ, which isn't calculated. Correlations that make electrons heavier are left out.", "These are the figures of the magnetic order that is given, and can change much with that order.", "The remaining notes are on the crystal's structure and ground state.", "r²SCAN can give a metal moments that are too large, or that the real one lacks, and can choose the wrong order."], "structure": {"cell": {"a": 3.659, "c": 18.276}, "sites": [["Fe", "1a", 0, 0, 0], ["Fe", "2e", 0, 0.5, 0.5], ["Fe", "2g", 0, 0, 0.1996], ["Fe", "2g", 0, 0, 0.3992], ["Fe", "4i", 0, 0.5, 0.0996], ["Fe", "4i", 0, 0.5, 0.2992], ["Ga", "1c", 0.5, 0.5, 0], ["Ge", "2h", 0.5, 0.5, 0.1992], ["Ge", "2h", 0.5, 0.5, 0.3996]], "relaxed_in": "r²SCAN", "starting_structure": "a calculated one from the Alexandria database"}, "values": {"plasma_frequency_eV": 4.21, "rms_fermi_velocity_1e5_m_per_s": 4.69, "resistivity_times_mean_free_path_1e-16_ohm_m2": 14.5, "lowest_plasma_frequency_eV": 3.86, "highest_plasma_frequency_eV": 4.37, "resistivity_times_mean_free_path_along_best_axis_1e-16_ohm_m2": 13.5, "resistivity_times_mean_free_path_along_worst_axis_1e-16_ohm_m2": 16.9, "spin_polarisation_of_current_percent": 70}, "ground_state": {"method": "r²SCAN", "program": "dft", "energy_above_hull_meV_per_atom": 0, "magnetic_order": "ferromagnetic"}, "notes_on_the_results": {"notes": ["The plasma frequency is 4.37 eV in the ab plane and 3.86 along c, with a root mean square of 4.21.", "The resistivity times λ is 13.5 × 10⁻¹⁶ Ω m² in the ab plane and 16.9 along c, with a harmonic mean of 14.5.", "The mean plasma frequency is 3.88 eV for the majority spin and 1.63 eV for the minority spin, which add in squares. In these sums the two spins have 0.22 and 0.16 states per eV and atom, with root-mean-square velocities of 5.69 and 2.80 × 10⁵ m/s. With one relaxation time, the current's spin polarisation is 70%, in favour of the majority spin."]}, "run_times": {"this_property": ["r²SCAN single point with band energies, 39 runs (20 atoms, 900 k-points, spin-polarised): from 52 s (bands at 45 k-points) to 2.2 min (bands at 160 k-points) on 16 vCPUs (AMD EPYC), summing to 56 min.", "BoltzTraP2, band interpolation and Boltzmann transport, 5 runs (20 atoms, 22 bands): from 7 s (45 irreducible k-points) to 31 s (1,368 irreducible k-points) on 4 vCPUs (AMD EPYC), summing to 76 s.", "BoltzTraP2, band interpolation and Boltzmann transport (20 atoms, 22 bands, 3,672 irreducible k-points): 77 s on 32 vCPUs (Intel Xeon).", "Together these used 16 vCPU-hours."]}}